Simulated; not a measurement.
{"material": "amorphous La₀.₆Ta₀.₄O₁.₉ on GaAs", "family": "amorphous insulators on silicon, germanium and other cubic channels", "design": {"channel": "GaAs", "host": "La", "guest": "Ta", "share": 0.4, "nitrogen": 0}, "what": "one periodic stack of amorphous La₀.₆Ta₀.₄O₁.₉ and GaAs(001), with two interfaces", "formula": "Ga48La24Ta16As40O88", "method": "A stack is periodic, with two abrupt interfaces on GaAs(001), and has no native oxide, interlayer, hydrogen or fixed charge. Both of the channel's faces end in Ga. The insulator has just enough extra anions to take the electrons of the faces' cut bonds. The insulator was melted and quenched between the faces by the learned potential PET-MAD, with every mass set to 25 u, under restraints that keep the channel whole, its back bonds free of anions, the anions apart and the film unpolarised. Then r²SCAN relaxed it for up to about eight steps at one k-point, with the channel's inner planes held, and lined up the two sides by the potentials at their atoms. The insulator's edges are medians over 6 cells of the glass alone, which PET-MAD quenched and r²SCAN relaxed. They are from PBE0 with 1/ε∞ of exact exchange, in one snapshot of PET-MAD's zero-point and 300 K vibrations. The channel's edges are HSE06's at r²SCAN's lattice, with the valence edge raised as spin–orbit coupling raises r²SCAN's. The code is our DFT code, but for the channel's lattice and spin–orbit shift and the glass's ε∞, which are VASP's.", "check_against_measurements": {"summary": "This method failed its check, against internal photoemission from one group on 12 channels and photoemission from seven groups on silicon. Between channels, a change in the insulator's conduction edge over the channel's valence edge was 0.68 eV off (root mean square), where 0.5 was allowed and predicting no change gives 0.70. A change of insulator was 0.69 eV off for electrons, against 0.64, and 0.87 for holes, against 0.92. Without silica, both were about twice as far off as predicting no change. Against internal photoemission, the conduction edges of insulators other than silica lay 0.5 eV too low on silicon, on average, and 0.5 eV too high on germanium. Barriers for holes were 0.7 eV too high on average, and Al₂O₃'s and HfO₂'s on silicon 0.9 to 2.3 eV too high. Nine of the alloy channels weren't compared, SiGe among them. The channel's gap, which the barrier for electrons subtracts, is unchecked, as are the density, the permittivity and the bonds.", "properties": {}}, "caveats": ["The potential feels no long-range field, and it sets where the ions near the interface end up, and so the interface's dipole. Melting eight pairs again in r²SCAN moved their mean barriers by up to 0.7 eV, and the standard errors leave that out.", "A stack has a gap if r²SCAN gives it over 0.3 eV at its one k-point. The others are averaged in, and the mean is unsound if they are the majority.", "By our own rule, a cell is partly crystallised if its cations' strongest Bragg peak is over half a perfect crystal's. Glassy ones have 0.15 to 0.4 of it, and some lie between.", "The hybrid's gaps of these glasses can miss those of real films by about 2 eV either way. Silica's is 9.9 eV against a measured 8.9 (Afanas'ev and Stesmans, 2000)."], "against_photoemission": "This very pair wasn't compared. In the check's AlLaO₃ on GaAs, the insulator's conduction edge over the channel's valence edge is 0.48 eV above one group's measured value, and the barrier for holes is 0.13 eV below what follows from that group's gap of the insulator. This design may miss by another amount.", "this_stack": {"electron_barrier_ev": 2.434, "hole_barrier_ev": 2.208, "r2scan_gap_at_one_k_point_ev": 1.788}, "mean_of_all_stacks": {"electron_barrier_ev": 2.02, "hole_barrier_ev": 2.621, "percent_with_a_gap": 100.0}, "partly_crystallised": false, "strongest_bragg_peak_of_the_cations": 0.247, "mean_atom_of_the_channel_faces": {"bonds_to_insulator_anions": 1.938, "bonds_to_insulator_cations": 0.0, "bonds_along_the_face": 0.0, "share_with_under_four_bonds": 0.062}, "largest_force_left_ev_angstrom": 0.428, "quench_ps": 13.8, "structure_from_learned_potential": {"lattice_angstrom": [[11.336, 0.0, 0.0], [0.0, 11.336, 0.0], [0.0, 0.0, 31.884]], "sites_fractional": [["Ga", 0.9971, 0.9895, 0.4507], ["Ga", 0.2669, 0.2814, 0.4419], ["Ga", 0.9695, 0.4794, 0.444], ["Ga", 0.3012, 0.7809, 0.4548], ["Ga", 0.4353, 0.96, 0.4484], ["Ga", 0.7661, 0.2596, 0.4331], ["Ga", 0.4983, 0.4804, 0.4467], ["Ga", 0.7825, 0.7724, 0.446], ["As", 0.1203, 0.3828, 0.4004], ["As", 0.3713, 0.1259, 0.4027], ["As", 0.1343, 0.8749, 0.4051], ["As", 0.3815, 0.627, 0.405], ["As", 0.6249, 0.3776, 0.3958], ["As", 0.8868, 0.1166, 0.3992], ["As", 0.6216, 0.8793, 0.4068], ["As", 0.8759, 0.6283, 0.3984], ["Ga", 0.0032, 0.2494, 0.3555], ["Ga", 0.246, 0.001, 0.3575], ["Ga", 0.0074, 0.7564, 0.3574], ["Ga", 0.2539, 0.5083, 0.3576], ["Ga", 0.498, 0.2471, 0.3558], ["Ga", 0.7475, 0.9973, 0.3577], ["Ga", 0.5049, 0.7497, 0.3589], ["Ga", 0.7503, 0.5049, 0.3542], ["As", 0.125, 0.125, 0.3111], ["As", 0.375, 0.375, 0.3111], ["As", 0.125, 0.625, 0.3111], ["As", 0.375, 0.875, 0.3111], ["As", 0.625, 0.125, 0.3111], ["As", 0.875, 0.375, 0.3111], ["As", 0.625, 0.625, 0.3111], ["As", 0.875, 0.875, 0.3111], ["Ga", 0.0, 0.0, 0.2667], ["Ga", 0.25, 0.25, 0.2667], ["Ga", 0.0, 0.5, 0.2667], ["Ga", 0.25, 0.75, 0.2667], ["Ga", 0.5, 0.0, 0.2667], ["Ga", 0.75, 0.25, 0.2667], ["Ga", 0.5, 0.5, 0.2667], ["Ga", 0.75, 0.75, 0.2667], ["As", 0.125, 0.375, 0.2222], ["As", 0.375, 0.125, 0.2222], ["As", 0.125, 0.875, 0.2222], ["As", 0.375, 0.625, 0.2222], ["As", 0.625, 0.375, 0.2222], ["As", 0.875, 0.125, 0.2222], ["As", 0.625, 0.875, 0.2222], ["As", 0.875, 0.625, 0.2222], ["Ga", 0.0, 0.25, 0.1778], ["Ga", 0.25, 0.0, 0.1778], ["Ga", 0.0, 0.75, 0.1778], ["Ga", 0.25, 0.5, 0.1778], ["Ga", 0.5, 0.25, 0.1778], ["Ga", 0.75, 0.0, 0.1778], ["Ga", 0.5, 0.75, 0.1778], ["Ga", 0.75, 0.5, 0.1778], ["As", 0.125, 0.125, 0.1333], ["As", 0.375, 0.375, 0.1333], ["As", 0.125, 0.625, 0.1333], ["As", 0.375, 0.875, 0.1333], ["As", 0.625, 0.125, 0.1333], ["As", 0.875, 0.375, 0.1333], ["As", 0.625, 0.625, 0.1333], ["As", 0.875, 0.875, 0.1333], ["Ga", 0.0057, 0.9916, 0.0879], ["Ga", 0.2497, 0.2519, 0.0874], ["Ga", 0.9982, 0.5013, 0.0891], ["Ga", 0.2446, 0.7589, 0.0885], ["Ga", 0.4944, 0.0003, 0.0878], ["Ga", 0.7516, 0.2504, 0.0897], ["Ga", 0.4993, 0.5004, 0.0893], ["Ga", 0.7539, 0.7451, 0.0879], ["As", 0.1087, 0.3657, 0.044], ["As", 0.3741, 0.1308, 0.0391], ["As", 0.1292, 0.8785, 0.0361], ["As", 0.3539, 0.6154, 0.0483], ["As", 0.639, 0.3855, 0.044], ["As", 0.8721, 0.1139, 0.0476], ["As", 0.6129, 0.8604, 0.0458], ["As", 0.884, 0.6236, 0.0404], ["Ga", 0.9892, 0.2298, 0.9991], ["Ga", 0.2218, 0.0416, 0.9909], ["Ga", 0.0267, 0.7238, 0.9909], ["Ga", 0.2091, 0.5113, 0.0024], ["Ga", 0.5337, 0.2399, 0.0034], ["Ga", 0.7287, 0.0017, 0.0077], ["Ga", 0.4778, 0.7298, 0.0047], ["Ga", 0.7982, 0.4648, 0.9944], ["O", 0.078, 0.4428, 0.6521], ["Ta", 0.8349, 0.3466, 0.7279], ["O", 0.1873, 0.9189, 0.7202], ["O", 0.496, 0.7044, 0.7069], ["O", 0.5024, 0.2382, 0.7025], ["O", 0.8596, 0.3141, 0.9694], ["O", 0.2967, 0.0221, 0.9391], ["La", 0.1525, 0.4411, 0.7221], ["Ta", 0.7044, 0.5043, 0.8209], ["O", 0.0454, 0.9879, 0.8934], ["La", 0.9751, 0.4793, 0.901], ["O", 0.6747, 0.9348, 0.754], ["La", 0.0432, 0.6406, 0.6377], ["O", 0.2012, 0.9918, 0.6194], ["Ta", 0.7404, 0.6023, 0.6147], ["O", 0.2477, 0.7219, 0.6548], ["Ta", 0.5499, 0.245, 0.861], ["O", 0.2058, 0.0649, 0.8255], ["La", 0.4379, 0.596, 0.646], ["La", 0.7692, 0.488, 0.5168], ["Ta", 0.4639, 0.4715, 0.9429], ["O", 0.7037, 0.3939, 0.7631], ["O", 0.8353, 0.7023, 0.6543], ["La", 0.4788, 0.3564, 0.758], ["O", 0.8848, 0.6082, 0.5795], ["La", 0.1618, 0.145, 0.7565], ["O", 0.3861, 0.9336, 0.6667], ["O", 0.9035, 0.4963, 0.7287], ["O", 0.807, 0.5455, 0.9452], ["O", 0.5729, 0.3882, 0.8299], ["O", 0.3237, 0.5684, 0.5688], ["O", 0.6874, 0.9758, 0.5425], ["La", 0.883, 0.0467, 0.5577], ["O", 0.1787, 0.2304, 0.6886], ["O", 0.4098, 0.8344, 0.9701], ["O", 0.8645, 0.8701, 0.7158], ["La", 0.3958, 0.3857, 0.5394], ["O", 0.6502, 0.5578, 0.6628], ["La", 0.7004, 0.7128, 0.9238], ["O", 0.268, 0.2249, 0.5786], ["O", 0.7443, 0.697, 0.4964], ["O", 0.1865, 0.7479, 0.497], ["O", 0.0589, 0.6868, 0.7198], ["O", 0.3658, 0.0592, 0.7589], ["O", 0.4999, 0.9967, 0.5009], ["O", 0.1253, 0.3514, 0.8804], ["O", 0.8807, 0.86, 0.5901], ["O", 0.8576, 0.1108, 0.9217], ["Ta", 0.8195, 0.0242, 0.7559], ["Ta", 0.2297, 0.8863, 0.6621], ["La", 0.0136, 0.2449, 0.6458], ["O", 0.498, 0.2044, 0.5465], ["O", 0.3904, 0.2613, 0.8718], ["O", 0.4709, 0.3992, 0.6124], ["Ta", 0.732, 0.2093, 0.9316], ["O", 0.2899, 0.7916, 0.8911], ["La", 0.2731, 0.4517, 0.8361], ["O", 0.8829, 0.0585, 0.6368], ["O", 0.7353, 0.6282, 0.7835], ["O", 0.9861, 0.2836, 0.7398], ["O", 0.5664, 0.4848, 0.4994], ["O", 0.203, 0.2647, 0.4955], ["O", 0.4236, 0.5067, 0.8907], ["O", 0.7347, 0.1981, 0.5571], ["O", 0.1036, 0.5918, 0.9694], ["La", 0.1083, 0.8172, 0.8557], ["O", 0.2467, 0.0227, 0.5319], ["O", 0.4771, 0.8631, 0.7973], ["Ta", 0.2842, 0.7166, 0.5483], ["O", 0.8532, 0.3703, 0.4618], ["O", 0.9916, 0.0241, 0.7465], ["O", 0.3228, 0.4406, 0.9684], ["O", 0.4045, 0.7186, 0.5017], ["La", 0.3613, 0.6968, 0.761], ["O", 0.9691, 0.5534, 0.4945], ["Ta", 0.9035, 0.9374, 0.9195], ["O", 0.0286, 0.1871, 0.5747], ["Ta", 0.3486, 0.9702, 0.8081], ["O", 0.8953, 0.8728, 0.4717], ["O", 0.6547, 0.1382, 0.9828], ["O", 0.859, 0.4661, 0.8341], ["Ta", 0.8566, 0.8964, 0.6475], ["O", 0.8179, 0.3235, 0.6697], ["O", 0.3794, 0.3797, 0.4637], ["La", 0.6931, 0.7182, 0.7159], ["O", 0.0421, 0.625, 0.8609], ["O", 0.8152, 0.8628, 0.8793], ["O", 0.2473, 0.8396, 0.8013], ["O", 0.6748, 0.1756, 0.471], ["O", 0.5567, 0.1511, 0.8147], ["O", 0.7852, 0.9168, 0.9637], ["Ta", 0.0319, 0.8482, 0.731], ["O", 0.7675, 0.1632, 0.7322], ["La", 0.9791, 0.7319, 0.5258], ["Ta", 0.6183, 0.1185, 0.5209], ["O", 0.0276, 0.0698, 0.5009], ["O", 0.7204, 0.4509, 0.5879], ["O", 0.6694, 0.6003, 0.8663], ["O", 0.5388, 0.6096, 0.9658], ["O", 0.9781, 0.7984, 0.9417], ["O", 0.6208, 0.1193, 0.8975], ["O", 0.713, 0.3204, 0.8898], ["O", 0.8121, 0.0398, 0.8124], ["La", 0.5801, 0.7962, 0.5273], ["O", 0.4237, 0.5365, 0.7899], ["O", 0.5468, 0.3222, 0.9496], ["O", 0.5109, 0.1279, 0.6317], ["O", 0.5532, 0.8443, 0.8994], ["O", 0.2661, 0.324, 0.7762], ["O", 0.3898, 0.8164, 0.577], ["La", 0.194, 0.1579, 0.8912], ["O", 0.6229, 0.686, 0.5886], ["O", 0.9984, 0.8112, 0.7882], ["O", 0.1065, 0.1489, 0.97], ["O", 0.3491, 0.4594, 0.6944], ["O", 0.6959, 0.9042, 0.6612], ["O", 0.0337, 0.8584, 0.6638], ["La", 0.5385, 0.0342, 0.7019], ["Ta", 0.3958, 0.8914, 0.9144], ["La", 0.3875, 0.0265, 0.586], ["O", 0.1712, 0.5572, 0.7838], ["La", 0.6477, 0.2829, 0.6215], ["O", 0.132, 0.7247, 0.5758], ["Ta", 0.1597, 0.1565, 0.5368], ["La", 0.3533, 0.2765, 0.6531], ["O", 0.4103, 0.0011, 0.8642], ["La", 0.635, 0.9508, 0.8367], ["La", 0.9701, 0.6053, 0.7888]]}, "structure_after_r2scan": {"lattice_angstrom": [[11.336, 0.0, 0.0], [0.0, 11.336, 0.0], [0.0, 0.0, 31.884]], "sites_fractional": [["Ga", 0.9912, 0.9893, 0.4524], ["Ga", 0.2615, 0.2819, 0.443], ["Ga", 0.9619, 0.4732, 0.4461], ["Ga", 0.2647, 0.7438, 0.4506], ["Ga", 0.4926, 0.0018, 0.44], ["Ga", 0.7608, 0.2534, 0.4335], ["Ga", 0.4971, 0.4764, 0.447], ["Ga", 0.7819, 0.7682, 0.4471], ["As", 0.1156, 0.3811, 0.4012], ["As", 0.367, 0.1306, 0.4007], ["As", 0.1353, 0.8777, 0.4068], ["As", 0.3796, 0.6186, 0.4031], ["As", 0.6249, 0.3772, 0.396], ["As", 0.8864, 0.1145, 0.3994], ["As", 0.628, 0.8722, 0.4029], ["As", 0.8758, 0.6268, 0.3994], ["Ga", 0.0016, 0.2485, 0.3556], ["Ga", 0.2467, 0.9978, 0.3564], ["Ga", 0.0073, 0.7539, 0.358], ["Ga", 0.2495, 0.5023, 0.3567], ["Ga", 0.4992, 0.2498, 0.3548], ["Ga", 0.7507, 0.9996, 0.3559], ["Ga", 0.4986, 0.7469, 0.357], ["Ga", 0.7507, 0.5048, 0.3544], ["As", 0.125, 0.125, 0.3111], ["As", 0.375, 0.375, 0.3111], ["As", 0.125, 0.625, 0.3111], ["As", 0.375, 0.875, 0.3111], ["As", 0.625, 0.125, 0.3111], ["As", 0.875, 0.375, 0.3111], ["As", 0.625, 0.625, 0.3111], ["As", 0.875, 0.875, 0.3111], ["Ga", 0.0, 0.0, 0.2667], ["Ga", 0.25, 0.25, 0.2667], ["Ga", 0.0, 0.5, 0.2667], ["Ga", 0.25, 0.75, 0.2667], ["Ga", 0.5, 0.0, 0.2667], ["Ga", 0.75, 0.25, 0.2667], ["Ga", 0.5, 0.5, 0.2667], ["Ga", 0.75, 0.75, 0.2667], ["As", 0.125, 0.375, 0.2222], ["As", 0.375, 0.125, 0.2222], ["As", 0.125, 0.875, 0.2222], ["As", 0.375, 0.625, 0.2222], ["As", 0.625, 0.375, 0.2222], ["As", 0.875, 0.125, 0.2222], ["As", 0.625, 0.875, 0.2222], ["As", 0.875, 0.625, 0.2222], ["Ga", 0.0, 0.25, 0.1778], ["Ga", 0.25, 0.0, 0.1778], ["Ga", 0.0, 0.75, 0.1778], ["Ga", 0.25, 0.5, 0.1778], ["Ga", 0.5, 0.25, 0.1778], ["Ga", 0.75, 0.0, 0.1778], ["Ga", 0.5, 0.75, 0.1778], ["Ga", 0.75, 0.5, 0.1778], ["As", 0.125, 0.125, 0.1333], ["As", 0.375, 0.375, 0.1333], ["As", 0.125, 0.625, 0.1333], ["As", 0.375, 0.875, 0.1333], ["As", 0.625, 0.125, 0.1333], ["As", 0.875, 0.375, 0.1333], ["As", 0.625, 0.625, 0.1333], ["As", 0.875, 0.875, 0.1333], ["Ga", 0.006, 0.9916, 0.0876], ["Ga", 0.25, 0.2514, 0.0872], ["Ga", 0.9986, 0.5012, 0.0888], ["Ga", 0.2442, 0.7598, 0.0884], ["Ga", 0.4941, 0.0002, 0.0877], ["Ga", 0.7518, 0.2504, 0.0895], ["Ga", 0.5001, 0.4999, 0.0891], ["Ga", 0.7536, 0.745, 0.0878], ["As", 0.1092, 0.3651, 0.0439], ["As", 0.3738, 0.1301, 0.0393], ["As", 0.1298, 0.8791, 0.036], ["As", 0.355, 0.6159, 0.049], ["As", 0.6402, 0.3868, 0.044], ["As", 0.8713, 0.1134, 0.0477], ["As", 0.6114, 0.8593, 0.046], ["As", 0.8836, 0.6246, 0.0407], ["Ga", 0.988, 0.229, 0.9989], ["Ga", 0.2222, 0.0423, 0.9907], ["Ga", 0.027, 0.7242, 0.9912], ["Ga", 0.2117, 0.5125, 0.0033], ["Ga", 0.5332, 0.2404, 0.0044], ["Ga", 0.7279, 0.9999, 0.0079], ["Ga", 0.477, 0.7301, 0.0042], ["Ga", 0.8, 0.4653, 0.9941], ["O", 0.0823, 0.4418, 0.6516], ["Ta", 0.8413, 0.3416, 0.7283], ["O", 0.1842, 0.9204, 0.7187], ["O", 0.4914, 0.7117, 0.7052], ["O", 0.5194, 0.2452, 0.6975], ["O", 0.8587, 0.3148, 0.9705], ["O", 0.2997, 0.0253, 0.9394], ["La", 0.1546, 0.4368, 0.7228], ["Ta", 0.7053, 0.504, 0.8204], ["O", 0.0444, 0.9898, 0.8936], ["La", 0.979, 0.4793, 0.9003], ["O", 0.6714, 0.9361, 0.7531], ["La", 0.0411, 0.6382, 0.6393], ["O", 0.1911, 0.9886, 0.6167], ["Ta", 0.7377, 0.6025, 0.6158], ["O", 0.2448, 0.7226, 0.6532], ["Ta", 0.5513, 0.2435, 0.8607], ["O", 0.207, 0.0591, 0.8246], ["La", 0.4362, 0.6014, 0.645], ["La", 0.7604, 0.4825, 0.5187], ["Ta", 0.4668, 0.472, 0.9434], ["O", 0.7101, 0.3933, 0.7625], ["O", 0.8315, 0.7031, 0.6554], ["La", 0.4859, 0.3517, 0.7566], ["O", 0.885, 0.6066, 0.5817], ["La", 0.165, 0.1398, 0.7554], ["O", 0.3788, 0.9388, 0.6633], ["O", 0.9172, 0.4889, 0.7294], ["O", 0.8124, 0.547, 0.9454], ["O", 0.5756, 0.3857, 0.8293], ["O", 0.32, 0.5739, 0.561], ["O", 0.6697, 0.9773, 0.5463], ["La", 0.8741, 0.0481, 0.559], ["O", 0.1832, 0.2235, 0.6872], ["O", 0.4054, 0.8342, 0.9705], ["O", 0.8627, 0.8704, 0.7161], ["La", 0.3846, 0.3815, 0.5394], ["O", 0.6458, 0.5557, 0.6631], ["La", 0.703, 0.713, 0.9234], ["O", 0.2612, 0.2235, 0.5793], ["O", 0.7363, 0.6971, 0.4968], ["O", 0.1629, 0.7119, 0.4945], ["O", 0.0618, 0.687, 0.7198], ["O", 0.3705, 0.0523, 0.7577], ["O", 0.5008, 0.9908, 0.4956], ["O", 0.1288, 0.3497, 0.8791], ["O", 0.8736, 0.8603, 0.5901], ["O", 0.8556, 0.1108, 0.9242], ["Ta", 0.8182, 0.0222, 0.7566], ["Ta", 0.2221, 0.8867, 0.6602], ["La", 0.0169, 0.2438, 0.6456], ["O", 0.4827, 0.1967, 0.5416], ["O", 0.3911, 0.2606, 0.871], ["O", 0.4656, 0.4026, 0.6098], ["Ta", 0.7284, 0.2097, 0.9327], ["O", 0.2887, 0.7939, 0.891], ["La", 0.2812, 0.4454, 0.8353], ["O", 0.8776, 0.058, 0.6367], ["O", 0.7386, 0.6274, 0.7826], ["O", 0.9935, 0.2758, 0.7385], ["O", 0.5585, 0.4894, 0.5001], ["O", 0.1987, 0.263, 0.4962], ["O", 0.425, 0.5058, 0.8913], ["O", 0.7276, 0.2047, 0.554], ["O", 0.1056, 0.5929, 0.9707], ["La", 0.1071, 0.8203, 0.8552], ["O", 0.2403, 0.0191, 0.5312], ["O", 0.4771, 0.855, 0.7981], ["Ta", 0.2732, 0.7212, 0.5447], ["O", 0.8455, 0.3634, 0.4632], ["O", 0.9908, 0.0214, 0.7482], ["O", 0.327, 0.443, 0.9698], ["O", 0.3803, 0.7581, 0.4932], ["La", 0.3577, 0.6901, 0.7601], ["O", 0.9564, 0.5454, 0.4968], ["Ta", 0.903, 0.9393, 0.9202], ["O", 0.0221, 0.1854, 0.5747], ["Ta", 0.3501, 0.9641, 0.8071], ["O", 0.8909, 0.8714, 0.4723], ["O", 0.6526, 0.1372, 0.9842], ["O", 0.8593, 0.4652, 0.8341], ["Ta", 0.853, 0.8957, 0.6478], ["O", 0.8218, 0.3237, 0.6702], ["O", 0.3768, 0.3778, 0.4628], ["La", 0.6882, 0.7218, 0.7166], ["O", 0.041, 0.6276, 0.861], ["O", 0.8154, 0.8637, 0.8801], ["O", 0.2459, 0.8358, 0.7995], ["O", 0.6627, 0.1604, 0.4669], ["O", 0.5588, 0.1486, 0.8148], ["O", 0.785, 0.9135, 0.9646], ["Ta", 0.0302, 0.8483, 0.7311], ["O", 0.7727, 0.164, 0.7333], ["La", 0.967, 0.7266, 0.5275], ["Ta", 0.6139, 0.1203, 0.5212], ["O", 0.0198, 0.0691, 0.502], ["O", 0.7222, 0.4491, 0.5898], ["O", 0.6704, 0.6004, 0.8657], ["O", 0.5411, 0.6107, 0.9662], ["O", 0.9809, 0.8019, 0.9427], ["O", 0.6195, 0.1186, 0.8984], ["O", 0.7109, 0.3189, 0.8903], ["O", 0.8101, 0.0363, 0.8131], ["La", 0.5694, 0.7954, 0.5264], ["O", 0.433, 0.5325, 0.7876], ["O", 0.5496, 0.3224, 0.9508], ["O", 0.5108, 0.1281, 0.6287], ["O", 0.5532, 0.8443, 0.9008], ["O", 0.2734, 0.3185, 0.7746], ["O", 0.3896, 0.8117, 0.5736], ["La", 0.195, 0.1557, 0.8899], ["O", 0.6214, 0.6831, 0.5878], ["O", 0.9958, 0.8093, 0.7882], ["O", 0.1055, 0.1473, 0.9705], ["O", 0.3499, 0.4633, 0.6931], ["O", 0.692, 0.9035, 0.6622], ["O", 0.0291, 0.8583, 0.6636], ["La", 0.5372, 0.031, 0.6988], ["Ta", 0.3954, 0.8921, 0.9146], ["La", 0.3822, 0.0233, 0.5861], ["O", 0.1777, 0.5543, 0.7841], ["La", 0.6449, 0.2881, 0.6263], ["O", 0.1297, 0.7352, 0.5751], ["Ta", 0.1543, 0.1533, 0.5373], ["La", 0.3527, 0.2797, 0.6522], ["O", 0.4119, 0.9988, 0.8634], ["La", 0.6329, 0.9494, 0.8373], ["La", 0.9724, 0.6039, 0.7887]]}, "definitions": "The barrier for holes is the channel's valence edge less the insulator's, and that for electrons is the insulator's conduction edge less the channel's. By our own rule, the glass's valence edge passes over one filled level for every 20 anions, which in oxides usually puts it 0.2 to 0.7 eV under the highest, and with nitrogen can put it further. Its conduction edge passes over up to as many empty levels that are spread over fewer than ten atoms.", "run_times": ["r²SCAN and HSE06 on the channel's crystal in our DFT code (8 atoms): 46 s on 16 vCPUs (Intel Xeon).", "melt, quench and vibrations of the glass with PET-MAD, 6 runs (93 atoms): 707 to 1,874 s each on 4 vCPUs (AMD EPYC, Intel Xeon).", "r²SCAN relaxation of the glass in our DFT code, 6 runs (93 atoms): 169 to 746 s each on 16 vCPUs (AMD EPYC, Intel Xeon).", "levels of the glass in our DFT code, once with HSE06 and twice with dielectric-dependent PBE0, 6 runs (93 atoms): 213 to 417 s each on 16 vCPUs (AMD EPYC, Intel Xeon).", "melt and quench of the insulator on the channel with PET-MAD, 10 runs (216 atoms): 436 to 1,145 s each on 16 vCPUs (AMD EPYC, Intel Xeon).", "r²SCAN relaxation of the stack in our DFT code, 10 runs (216 atoms): 222 to 1,142 s each on 16 vCPUs (AMD EPYC, Intel Xeon)."]}